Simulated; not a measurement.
{"formula": "CaLaNi10", "space_group": "Pmmm", "property": "plasma frequency and Fermi velocity", "method": {"name": "r²SCAN", "program": "The DFT code and BoltzTraP2 26.3.1", "known_error": "In our tests on 28 metals, its plasma frequencies missed the measured ones by 13% in the median and were mostly too high, most of all in the magnets Fe and FeSn, at 1.7 and 2.6 times the measured."}, "notes": ["BoltzTraP2 interpolated the bands from 3920 irreducible k-points. The sums over the Fermi surface are at 300 K, without spin–orbit coupling. The plasma frequency is Drude's, unscreened. All electrons are taken to have one mean free path λ, which isn't calculated. Correlations that make electrons heavier are left out.", "These are the figures of the magnetic order that is given, and can change much with that order.", "The remaining notes are on the crystal's structure and ground state.", "r²SCAN can give a metal moments that are too large, or that the real one lacks, and can choose the wrong order."], "structure": {"cell": {"a": 3.918, "b": 4.92, "c": 8.522}, "sites": [["Ca", "1a", 0, 0, 0], ["La", "1g", 0, 0.5, 0.5], ["Ni", "1d", 0.5, 0, 0.5], ["Ni", "1f", 0.5, 0.5, 0], ["Ni", "2q", 0, 0, 0.3302], ["Ni", "2r", 0, 0.5, 0.1637], ["Ni", "4v", 0.5, 0.2486, 0.2468]], "relaxed_in": "r²SCAN", "starting_structure": "a calculated one from the Alexandria database"}, "values": {"plasma_frequency_eV": 3.8, "rms_fermi_velocity_1e5_m_per_s": 3.25, "resistivity_times_mean_free_path_1e-16_ohm_m2": 13.0, "lowest_plasma_frequency_eV": 3.53, "highest_plasma_frequency_eV": 4.14, "resistivity_times_mean_free_path_along_best_axis_1e-16_ohm_m2": 10.5, "resistivity_times_mean_free_path_along_worst_axis_1e-16_ohm_m2": 15.4, "spin_polarisation_of_current_percent": 15}, "ground_state": {"method": "r²SCAN", "program": "dft", "energy_above_hull_meV_per_atom": 1, "magnetic_order": "ferromagnetic"}, "notes_on_the_results": {"notes": ["The plasma frequency is 4.14 eV along a, 3.70 along b and 3.53 along c, with a root mean square of 3.80.", "The resistivity times λ is 10.5 × 10⁻¹⁶ Ω m² along a, 14.0 along b and 15.4 along c, with a harmonic mean of 13.0.", "The mean plasma frequency is 2.87 eV for the majority spin and 2.48 eV for the minority spin, which add in squares. In these sums the two spins have 0.15 and 0.57 states per eV and atom, with root-mean-square velocities of 5.43 and 2.39 × 10⁵ m/s. With one relaxation time, the current's spin polarisation is 15%, in favour of the majority spin."]}, "run_times": {"this_property": ["r²SCAN single point with band energies, 23 runs (12 atoms, 504 k-points, spin-polarised): from 27 s (bands at 90 k-points) to 56 s (bands at 320 k-points) on 16 vCPUs (AMD EPYC), summing to 15 min.", "BoltzTraP2, band interpolation and Boltzmann transport, 4 runs (12 atoms): from 10 s (21 bands, 90 irreducible k-points) to 25 s (22 bands, 1,428 irreducible k-points) on 4 vCPUs (AMD EPYC), summing to 58 s.", "BoltzTraP2, band interpolation and Boltzmann transport (12 atoms, 22 bands, 3,920 irreducible k-points): 68 s on 32 vCPUs (AMD EPYC).", "Together these used 4.6 vCPU-hours."]}}